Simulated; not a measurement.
{"formula": "Rb2LiMnBr6", "space_group": "P-3m1", "property": "relaxed structure and formation energy", "method": {"name": "r²SCAN+U+rVV10 (U = 1.7 eV on Mn)", "program": "dft", "known_error": "On oxides and halides with a U in our tests, it missed measured formation enthalpies by 0.03 eV per atom and volumes by 2% on average. Its competing phases and elements may have used any of our builds. Put on one zero, their energies agreed within 0.13 meV per atom in nine of ten, but about one magnetic run in fifty ended in another state."}, "notes": ["A learned potential took the relaxation's first steps, and DFT finished it. No distortion of lower symmetry was looked for, except any that an order of spins or orbitals brings, so the crystal may be unstable against one.", "The hull is built from a list of measured and predicted phases of these elements, in the same method. Most of those were relaxed by a learned potential and then loosely by DFT, which in a few left the potential's cell as it was.", "The energies of the metals with a U, and of O₂, F₂ and Cl₂, each have a shift that is fitted to measured formation enthalpies.", "The states at the Fermi level are averaged over about 0.1 eV.", "The formation energy is relative to bcc Rb, bcc Li, Mn's fitted energy and solid Br₂.", "Our list of phases has no other structure of this formula, so none was compared.", "r²SCAN+U+rVV10 can choose the wrong magnetic order, or give one to a crystal that really has none."], "caution": "Some of these results are doubtful; see the notes after them.", "structure": {"cell": {"a": 7.272, "c": 6.34}, "sites": [["Rb", "2d", "1/3", "2/3", 0.2633], ["Li", "1a", 0, 0, 0], ["Mn", "1b", 0, 0, 0.5], ["Br", "6i", 0.1662, 0.8338, 0.7379]], "relaxed_in": "r²SCAN+U+rVV10 (U = 1.7 eV on Mn)", "before_relaxation": {"source": "a calculated one, made by putting other elements into a structure from the Materials Project or the Crystallography Open Database and relaxing it with the learned potential PET-OMat", "space_group": "P-3m1", "cell": {"a": 7.521, "c": 6.525}, "sites": [["Rb", "2d", "1/3", "2/3", 0.2873], ["Li", "1a", 0, 0, 0], ["Mn", "1b", 0, 0, 0.5], ["Br", "6i", 0.1596, 0.8404, 0.7317]]}}, "values": {"formation_energy_eV_per_atom": -1.536, "energy_above_hull_meV_per_atom": 16, "band_gap_eV": 0.0, "states_at_fermi_level_per_eV_per_atom": 0.2, "unenhanced_sommerfeld_coefficient_mJ_per_K2_per_mol_of_atoms": 0.48, "density_g_per_cm3": 4.07, "volume_Å3_per_atom": 29.03, "magnetic_order": "ferromagnetic", "kind_of_order_is_decided_in_this_method": false, "net_moment_μB_per_formula_unit": 4.0, "dimensions_of_bonding": 3, "is_polar": false, "nearest_neighbours_Å": {"Mn–Br": 2.58, "Li–Br": 2.67, "Rb–Br": 3.64}, "neighbours": {"Rb": "12 Br (6 at 3.64, 3 at 3.67 and 3 at 3.94 Å) [RbBr₁₂ anticuboctahedron]", "Li": "6 Br at 2.67 Å [LiBr₆ octahedron, angles 85 to 95°]", "Mn": "6 Br at 2.58 Å [MnBr₆ octahedron]", "Br": "1 Mn at 2.58 Å, 1 Li at 2.67 Å and 4 Rb (2 at 3.64, 1 at 3.67 and 1 at 3.94 Å)"}, "shortest_distances_of_other_pairs_Å": {"Li–Mn": 3.17}, "lowest_mixture_of_other_formulas": [{"formula": "RbMnBr3", "space_group": "Pnma", "share_of_atoms": 0.417, "formation_energy_eV_per_atom": -1.585, "structure_is_by_analogy": true}, {"formula": "LiBr", "space_group": "Fm-3m", "share_of_atoms": 0.2, "formation_energy_eV_per_atom": -1.736, "structure_is_from": "the Materials Project"}, {"formula": "RbBr3", "space_group": "Pnma", "share_of_atoms": 0.2, "formation_energy_eV_per_atom": -1.063, "structure_is_by_analogy": true}, {"formula": "Rb4MnBr6", "space_group": "R-3c", "share_of_atoms": 0.183, "formation_energy_eV_per_atom": -1.812, "structure_is_by_analogy": true}], "energy_above_that_mixture_meV_per_atom": 16}, "notes_on_the_results": {"notes": ["Another state ties with parallel spins, which are shown by convention.", "Through its 6 Br, Li shares faces with 2 Mn. Through its 6 Br, Mn shares faces with 2 Li. That count leaves out Rb.", "The magnetic order is undecided, since the lowest states are too close to rank with confidence.", "The Mn ions lie on a symmetry axis and, by a rough count from the net moment, may have their d level partly filled. Uniform strains that split it led to no clearly lower state, but no run started from a Jahn–Teller distortion that alternates from ion to ion. So r²SCAN+U+rVV10 could have missed a gap that needs such a distortion, or an order of the orbitals or charges.", "Occupations of the d shells' natural orbitals, out of 1 for each spin, with U = 1.7 eV on Mn: Mn, majority 1.00 × 3, 0.89 × 2 and minority 0.17 × 2, 0.04 × 3.", "The electrons with a U may settle in several states, and this is the lowest that a search found in this cell.", "It has no gap, as the valence and conduction bands overlap, by at least 0.43 eV.", "The crystal comes out as a metal with its U, which suits insulators: a U favours moments, and an order of charges or orbitals that would open a gap can be missed."]}, "run_times": {"relaxation_and_ground_state": ["r²SCAN+U+rVV10 single point, 14 runs (10 atoms, spin-polarised): from 8 s (3×3×3 k-mesh, light settings) to 25 s (144 k-points, light settings) on 4 vCPUs (Intel Xeon), summing to 3.4 min.", "r²SCAN+U+rVV10 single point, 10 runs (spin-polarised): from 4 s (10 atoms, 80 k-points, light settings) to 65 s (40 atoms, 72 k-points, light settings) on 16 vCPUs, summing to 3.3 min.", "r²SCAN+U+rVV10 search for the lowest filling of the orbitals, 2 runs (10 atoms, 9 k-points, spin-polarised, light settings): 14 to 16 s each on 4 vCPUs (Intel Xeon).", "r²SCAN+U+rVV10 relaxation (10 atoms, 150 k-points, spin-polarised, 6 steps): 15 s on 16 vCPUs (Intel Xeon).", "r²SCAN+U+rVV10 single point with band energies, 2 runs (10 atoms, 384 k-points, spin-polarised): 18 s (bands at 24 k-points) and 23 s (bands at 114 k-points) on 16 vCPUs (Intel Xeon).", "Together these used 84 vCPU-minutes."]}}